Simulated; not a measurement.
{"formula": "AgAuF4", "space_group": "Immm", "property": "band gap", "method": {"name": "HSE06, without phonons or spin–orbit coupling, but for the values that name the coupling", "program": "dft", "known_error": "In our one test on a compound with trivalent Cu, Ag or Au, the mixed-valent AgO, HSE06's gap was a few tenths of an eV narrower than the measured one, though it often overstates other metals' gaps between d levels."}, "notes": ["If this gap lies between the filled and the empty d levels of Ag and Au, excitations within that shell can absorb light far below it.", "The change that spin–orbit coupling makes to the gap is from HSE06 made self-consistent with it.", "Coordinates of k are in the reciprocal axes of the conventional cell."], "structure": {"cell": {"a": 3.215, "b": 5.961, "c": 9.714}, "sites": [["Ag", "2a", 0, 0, 0], ["Au", "2c", 0.5, 0.5, 0], ["F", "8l", 0, 0.2416, 0.3677]], "relaxed_in": "r²SCAN+rVV10", "starting_structure": "a calculated one from the Alexandria database"}, "values": {"band_gap_eV": 3.39, "gap_type": "indirect", "valence_top_at": "zone-boundary point k = (0.5, 0.5, 0)", "conduction_bottom_at": "zone-boundary point k = (0, 0.5, 0.5)", "least_direct_gap_eV": 3.6, "least_direct_gap_at": "zone-boundary point k = (0.5, 0.5, 0)", "band_gap_with_spin_orbit_eV": 3.4, "least_direct_gap_with_spin_orbit_eV": 3.6}, "ground_state": {"method": "r²SCAN+rVV10", "program": "dft", "energy_above_hull_meV_per_atom": 131, "band_gap_eV": 1.77, "band_gap_with_spin_orbit_eV": 1.76, "magnetic_order": "none"}, "notes_on_the_results": {"notes": ["In hindsight, the test on AgO probably shows no error of HSE06's.", "The remaining notes are on the crystal's structure and ground state.", "The crystal's relaxation began in space group C2/m with 6 atoms in the primitive cell, and ended within 0.03 Å of the higher symmetry of space group Immm.", "The crystal lies 131 meV per atom above another structure of this formula, a measured one (COD 4331391) in space group I4/mcm."]}, "run_times": {"this_property": ["HSE06 single point with band energies, 2 runs (6 atoms, bands at 3 k-points): 5 s (45 k-points) and 14 s (112 k-points) on 16 vCPUs (Intel Xeon).", "HSE06+SOC single point with band energies (6 atoms, 45 k-points, bands at 3 k-points): 41 s on 16 vCPUs (Intel Xeon).", "Together these used 16 vCPU-minutes."]}}